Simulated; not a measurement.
{"formula": "Sr2MnHfO6", "space_group": "C2/m", "property": "dielectric response", "method": {"name": "r²SCAN+U (U = 1.7 eV on Mn) finite displacements for the vibrations and the Born charges, by forces and Berry phases, and HSE06 perturbation theory for the electronic permittivity, at 0 K, in its magnetic order and averaged over that order's domains", "program": "dft", "known_error": "In our tests of this method on magnetic insulators in which HSE06 gave a value, most of them with a U, the electronic permittivity was typically 5% from the measured one (12 crystals, whose mean errors reached 10%), and the static one typically 7% (15, many measured at room temperature, whose mean errors reached 21%)."}, "notes": ["Perturbation theory here doesn't take r²SCAN with spin, so the electronic permittivity is HSE06's, on the same structure.", "The indices and the reflectance, at normal incidence, hold well below the gap and above the vibrations, and the polarisability is by Clausius and Mossotti's relation. A single permittivity is a mean over directions, and the single index and the reflectance follow from the mean electronic permittivity. The principal indices are listed lowest first, and the birefringence is their spread.", "Tensors have x along a and y in the plane of a and b, and a Born tensor is that of the atom at its site's listed position, with a row for each direction of the field. An element's sites are numbered in the structure's order.", "The listed frequencies are harmonic, at Γ and transverse, with each degenerate set given once. Stability away from Γ wasn't calculated.", "The values leave out spin–orbit coupling.", "The remaining notes are on the crystal's structure and ground state.", "In our tests on oxides, the gap in r²SCAN with a U missed measured ones by 0.5 eV on average, and was about as often too wide as too narrow.", "r²SCAN+U can choose the wrong magnetic order, or give one to a crystal that really has none."], "caution": "The crystal's structure or ground state is in some doubt; see the notes after the results.", "values": {"static_permittivity": 25.5, "electronic_permittivity": 4.9, "ionic_permittivity": 20.6, "refractive_index": 2.21, "principal_refractive_indices": [2.21, 2.212, 2.216], "birefringence": 0.006, "reflectance_below_the_gap": 0.142, "electronic_polarisability_Å3_per_formula_unit": 16.5, "static_permittivity_tensor": [[25.4, 0, 0.9], [0, 26.4, 0], [0.9, 0, 24.7]], "electronic_permittivity_tensor": [[4.9, 0, -0.01], [0, 4.88, 0], [-0.01, 0, 4.91]], "born_charges_e": [{"site": "Sr", "mean": 2.52, "tensor": [[2.52, 0, -0.01], [0, 2.52, 0], [-0.03, 0, 2.54]]}, {"site": "Mn", "mean": 4.93, "tensor": [[4.95, 0, 0.2], [0, 4.91, 0], [-0.2, 0, 4.94]]}, {"site": "Hf", "mean": 6.6, "tensor": [[6.59, 0, -0.39], [0, 6.55, 0], [0.36, 0, 6.64]]}, {"site": "O1", "mean": -2.77, "tensor": [[-3.82, 0, -1.49], [0, -1.66, 0], [-1.56, 0, -2.83]]}, {"site": "O2", "mean": -2.76, "tensor": [[-2.24, -0.96, 0.8], [-0.95, -3.3, 1.34], [0.75, 1.3, -2.75]]}], "infrared_active_frequencies_cm-1": [136, 138, 149, 233, 234, 238, 275, 281, 299, 402, 403, 404, 559, 561, 567], "permittivity_that_each_adds": [2.19, 1.9, 1.14, 3.58, 3.38, 3.67, 0.04, 0.01, 0.02, 0.7, 0.73, 0.79, 0.86, 0.83, 0.79], "other_optical_frequencies_cm-1": [39, 46, 121, 135, 137, 150, 418, 424, 428, 610, 610, 823], "highest_polar_longitudinal_frequency_cm-1": 774}, "structure": {"cell": {"a": 9.652, "b": 5.572, "c": 5.593, "beta": 125.35}, "sites": [["Sr", "4i", 0.2505, 0, 0.7516], ["Mn", "2a", 0, 0, 0], ["Hf", "2d", 0, 0.5, 0.5], ["O", "4i", 0.2402, 0, 0.2764], ["O", "8j", 0.0186, 0.2406, 0.7786]], "relaxed_in": "r²SCAN+U (U = 1.7 eV on Mn)", "starting_structure": "a calculated one from the Alexandria database"}, "ground_state": {"method": "r²SCAN+U", "program": "dft", "energy_above_hull_meV_per_atom": 0, "magnetic_order": "antiferromagnetic"}, "notes_on_the_results": {"notes": ["Of the 20.6 that the ions add to the mean permittivity, 3.67 comes from the vibration at 238 cm⁻¹ (kinetic energy 54% O and 40% Hf), 3.58 from that at 233 cm⁻¹ (52% O and 44% Hf) and 3.38 from that at 234 cm⁻¹ (51% O and 45% Hf). The lowest vibration that adds 0.1 or more is at 136 cm⁻¹ (65% Sr, 16% Hf and 14% O), and adds 2.19. The polar vibrations' mean frequency, weighted by what each adds and taken over inverse squares, is 206 cm⁻¹.", "The lowest optical vibration's kinetic energy is 100% O, and the highest one's 100% O.", "The structure's symmetry forbids piezoelectricity.", "For comparison, the crystal was relaxed again and calculated wholly in PBEsol, with a U of 3.9 eV on Mn. Its volume there is 1.1% smaller. Its gap on the k-mesh is then 1.82 eV. That gives a mean electronic permittivity of 5.92 and a static one of 26.0, with the lowest vibration at 41 cm⁻¹. That relaxation, and any run in PBEsol with phonons or Berry phases, count in this record's times, but not in its values.", "The remaining notes are on the crystal's structure and ground state.", "In rougher runs, whose k-points may differ, another magnetic order lies only 0.4 meV per Mn above the one that is given, and has a gap in r²SCAN+U that is about 0.4 eV wider."]}, "run_times": {"this_property": ["r²SCAN+U finite-difference Γ-point phonons with their ground state (20 atoms, 64 k-points, spin-polarised): 14 min on 16 vCPUs (Intel Xeon).", "r²SCAN+U single point with Berry-phase polarisation, 31 runs (20 atoms, 144 k-points, spin-polarised): 38 to 76 s each on 16 vCPUs (Intel Xeon), summing to 30 min.", "HSE06 single point (20 atoms, 24 k-points, spin-polarised): 54 s on 16 vCPUs (AMD EPYC).", "HSE06 DFPT permittivity and Born charges with their ground state (20 atoms, 24 k-points, further k-points of its own for the field's response, spin-polarised): 17 min on 32 vCPUs (Intel Xeon).", "PBEsol+U single point (20 atoms, 36 k-points, spin-polarised): 27 s on 4 vCPUs (AMD EPYC).", "PBEsol+U relaxation, 3 runs (20 atoms, spin-polarised): from 12 s (36 k-points, 7 steps) to 19 s (150 k-points, 2 steps) on 16 vCPUs (AMD EPYC), summing to 44 s.", "PBEsol+U single point with band energies, 2 runs (20 atoms, 150 k-points, spin-polarised): 25 s (bands at 80 k-points) and 34 s (bands at 142 k-points) on 16 vCPUs (AMD EPYC).", "PBEsol+U DFPT Γ-point phonons, permittivity and Born charges with their ground state (20 atoms, 64 k-points, 216-point k-mesh for the density and further k-points of its own for the field's response, spin-polarised): 7.8 min on 16 vCPUs (Intel Xeon).", "Together these used 24 vCPU-hours."]}}